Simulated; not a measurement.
{"formula": "FeAs2", "space_group": "Pnnm", "property": "elastic stiffness", "method": {"name": "r²SCAN, from the stresses under strains of about 1% with the atoms relaxed, at 0 K", "program": "dft", "known_error": "In our tests of r²SCAN on semiconductors and insulators without moments, the bulk modulus was typically 6% from the measured one (167 crystals), and the shear modulus 4%, mostly too high (57)."}, "notes": ["The constants are the independent ones, in Voigt's notation, with x along a and y in the plane of a and b.", "The first three moduli are a polycrystal's, as Hill's means of Reuss's and Voigt's bounds, and they give the sound speeds and the Debye temperature. The hydrostatic bulk modulus is a single crystal's, in the limit of zero pressure. The minimum conductivity is Cahill's estimate of what vibrations alone would carry in the same solid fully disordered, at high temperature, and isn't the crystal's.", "An elastically stable crystal can still have unstable vibrations."], "structure": {"cell": {"a": 5.25, "b": 5.966, "c": 2.873}, "sites": [["Fe", "2a", 0, 0, 0], ["As", "4g", 0.1787, 0.363, 0]], "relaxed_in": "r²SCAN", "starting_structure": "a measured one from the Crystallography Open Database"}, "values": {"bulk_modulus_GPa": 150, "shear_modulus_GPa": 127, "young_modulus_GPa": 297, "poisson_ratio": 0.17, "elastically_stable": true, "elastic_constants_GPa": {"C11": 338, "C12": 68.8, "C13": 99.6, "C22": 368, "C23": 32.7, "C33": 262, "C44": 86.2, "C55": 152, "C66": 164}, "density_g_per_cm3": 7.59, "hydrostatic_bulk_modulus_GPa": 149, "bulk_modulus_bounds_GPa": [149, 152], "shear_modulus_bounds_GPa": [122, 131], "universal_anisotropy_index": 0.41, "bulk_over_shear_modulus": 1.19, "young_moduli_along_x_y_z_GPa": [291, 354, 232], "linear_compressibilities_along_x_y_z_per_TPa": [1.66, 2.15, 2.92], "longitudinal_sound_speed_km_per_s": 6.49, "transverse_sound_speed_km_per_s": 4.09, "mean_sound_speed_km_per_s": 4.5, "debye_temperature_K": 543, "minimum_lattice_thermal_conductivity_W_per_m_K": 1.3}, "measured": ["Measured: Debye temperature 510 K (single crystal, calorimetric, specific heat).", "Measured: density 7.4 g/cm³ (loellingite)."], "ground_state": {"method": "r²SCAN", "program": "dft", "energy_above_hull_meV_per_atom": 0, "magnetic_order": "none"}, "notes_on_the_results": {"notes": ["The remaining notes are on the crystal's structure and ground state.", "At its size, the gap in r²SCAN is typically 20 to 40% too narrow, by our tests, and can be under half the real one."]}, "run_times": {"this_property": ["r²SCAN relaxation in a fixed cell for the elastic constants, 6 runs (6 atoms, 588 k-points): from 23 s to 34 s (both of those: 3 steps) on 16 vCPUs, summing to 2.7 min."]}}